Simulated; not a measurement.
{"formula": "Sc5Rh4In", "space_group": "P4/mmm", "property": "electric field gradients and quadrupole couplings", "method": {"name": "r²SCAN", "program": "dft", "known_error": "In our tests on 74 crystals, 83 quadrupole couplings of various elements lay typically 10% from the measured ones, and within 25% four times in five, though small ones can be far off."}, "notes": ["The gradients are for atoms at rest. Vzz is the tensor's principal value of largest size. A coupling is the size of eQVzz/h, for the isotope's tabulated quadrupole moment Q (Stone, IAEA, INDC(NDS)-0833, 2021). A site's number counts its element's sites in the structure's order.", "Spin–orbit coupling is left out, which can move the gradients at and beside In. In our tests it moved some heavy elements' by next to nothing, and Bi's in Bi₂Se₃ by over half."], "structure": {"cell": {"a": 3.202, "c": 17.29}, "sites": [["Sc", "1a", 0, 0, 0], ["Sc", "2g", 0, 0, 0.1876], ["Sc", "2g", 0, 0, 0.3751], ["Rh", "2h", 0.5, 0.5, 0.0939], ["Rh", "2h", 0.5, 0.5, 0.2831], ["In", "1d", 0.5, 0.5, 0.5]], "relaxed_in": "r²SCAN", "starting_structure": "a calculated one from the Alexandria database"}, "values": {"sites": {"Sc1": {"Vzz_1e21_V_per_m2": -0.59, "asymmetry": 0.0, "isotope": "45Sc", "quadrupole_coupling_size_MHz": 3.12, "highest_NQR_line_MHz": 0.669}, "Sc2": {"Vzz_1e21_V_per_m2": -0.85, "asymmetry": 0.0, "isotope": "45Sc", "quadrupole_coupling_size_MHz": 4.5, "highest_NQR_line_MHz": 0.964}, "Sc3": {"Vzz_1e21_V_per_m2": 0.65, "asymmetry": 0.0, "isotope": "45Sc", "quadrupole_coupling_size_MHz": 3.47, "highest_NQR_line_MHz": 0.743}, "Rh1": {"Vzz_1e21_V_per_m2": 1.57, "asymmetry": 0.0}, "Rh2": {"Vzz_1e21_V_per_m2": 1.39, "asymmetry": 0.0}, "In": {"Vzz_1e21_V_per_m2": -5.52, "asymmetry": 0.0, "Vzz_axis": "along c", "isotope": "115In", "quadrupole_coupling_size_MHz": 103, "highest_NQR_line_MHz": 17.2}}}, "ground_state": {"method": "r²SCAN", "program": "dft", "energy_above_hull_meV_per_atom": 16, "magnetic_order": "none"}, "notes_on_the_results": {"notes": ["By Löwdin's projections, In's p orbital along the axis of Vzz holds 1.00 electrons, and the two across it 0.80 each on average. These counts move charge from anions to cations, so they compare only between sites with like neighbours, and to about 0.03 electron. In our tests an imbalance of under 0.2 electron followed the gradient poorly.", "At Sc1, Sc2, Sc3, Rh1 and Rh2, a coarser mesh of k-points may change the gradient by up to a quarter, or by 0.04 × 10²¹ V/m² where it is small."]}, "run_times": {"this_property": ["r²SCAN single point with electric field gradients, 2 runs (10 atoms): 13 s (2,352 k-points) and 14 s (1,176 k-points) on 16 vCPUs (AMD EPYC).", "r²SCAN single point (10 atoms, 484 k-points): 25 s on 4 vCPUs (AMD EPYC).", "Together these used 8.9 vCPU-minutes."]}}